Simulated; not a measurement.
{"formula": "Y2Co2Ga", "space_group": "C2/c", "property": "relaxed structure and formation energy", "method": {"name": "r²SCAN", "program": "dft", "known_error": "On magnetic metals in our tests, it missed measured formation enthalpies by 0.08 eV per atom and volumes by 2% on average. Its competing phases and elements may have used any of our builds. Put on one zero, their energies agreed within 0.13 meV per atom in nine of ten, but about one magnetic run in fifty ended in another state."}, "notes": ["A learned potential took the relaxation's first steps, and DFT finished it. No distortion of lower symmetry was looked for, except any that an order of spins or orbitals brings, so the crystal may be unstable against one.", "The hull is built from a list of measured and predicted phases of these elements, in the same method. Most of those were relaxed by a learned potential and then loosely by DFT, which in a few left the potential's cell as it was.", "In our tests the cohesive energies of 22 transition metals missed by 0.4 eV per atom on average, and a compound carries its elements' errors in proportion.", "The states at the Fermi level are averaged over about 0.1 eV.", "The formation energy is relative to hcp Y (ferromagnetic in r²SCAN, unlike the real metal; the moments lower that metal by about 40 meV per Y atom), ferromagnetic fcc Co (lower in r²SCAN than its usual form) and α-Ga.", "r²SCAN puts the magnetic metals Cr, Fe and Co too low in energy beside many of their compounds, so one that has been made can seem unstable, most of all where that element is among its competing phases. In our tests, the formation energies of CoSb, Co₂P, Zr₂Co, HfCo₂, FeGe, FeSi and Cr₃Si lay about 0.1 to 0.2 eV per atom above measured ones, but those of Pt's alloys with Cr or Fe (CrPt₃, FePt, FePt₃ and Fe₃Pt) lay about as far below.", "r²SCAN can give a metal moments that are too large, or that the real one lacks, and can choose the wrong order."], "structure": {"cell": {"a": 9.243, "b": 5.426, "c": 7.591, "beta": 103.97}, "sites": [["Y", "8f", 0.1472, 0.147, 0.1469], ["Co", "8f", 0.1448, 0.3519, 0.5072], ["Ga", "4e", 0, 0.631, 0.25]], "relaxed_in": "r²SCAN", "before_relaxation": {"source": "a calculated one from the Open Quantum Materials Database", "space_group": "C2/c", "cell": {"a": 9.364, "b": 5.368, "c": 7.554, "beta": 104.17}, "sites": [["Y", "8f", 0.1458, 0.1499, 0.1455], ["Co", "8f", 0.1438, 0.3517, 0.5057], ["Ga", "4e", 0, 0.6309, 0.25]]}}, "values": {"formation_energy_eV_per_atom": -0.302, "energy_above_hull_meV_per_atom": 91, "cohesive_energy_eV_per_atom": 4.41, "band_gap_eV": 0.0, "states_at_fermi_level_per_eV_per_atom": 0.71, "unenhanced_sommerfeld_coefficient_mJ_per_K2_per_mol_of_atoms": 1.67, "density_g_per_cm3": 6.57, "volume_Å3_per_atom": 18.47, "magnetic_order": "antiferromagnetic", "kind_of_order_is_decided_in_this_method": true, "net_moment_μB_per_formula_unit": 0.0, "dimensions_of_bonding": 3, "is_polar": false, "nearest_neighbours_Å": {"Co–Co": 2.26, "Co–Ga": 2.53, "Y–Co": 2.86}, "neighbours": {"Y": "6 Co at 2.86 to 2.96 Å, 4 Ga at 3.14 to 3.29 Å and 5 Y (2 at 3.45 and 3 at 3.46 Å)", "Co": "1 Co at 2.26 Å, 2 Ga at 2.53 and 2.58 Å and 6 Y at 2.86 to 2.96 Å", "Ga": "4 Co (2 at 2.53 and 2 at 2.58 Å) and 8 Y at 3.14 to 3.29 Å [distorted icosahedron]"}, "lowest_mixture_of_other_formulas": [{"formula": "Y3Co8", "space_group": "Im-3m", "share_of_atoms": 0.55, "formation_energy_eV_per_atom": -0.14, "structure_is_by_analogy": true}, {"formula": "Y3Ga2", "space_group": "I4/mcm", "share_of_atoms": 0.25, "formation_energy_eV_per_atom": -0.653, "structure_is_from": "the Materials Project"}, {"formula": "YGa", "space_group": "Cmcm", "share_of_atoms": 0.2, "formation_energy_eV_per_atom": -0.764, "structure_is_from": "the Materials Project"}], "energy_above_that_mixture_meV_per_atom": 91}, "notes_on_the_results": {"notes": ["Another structure of this formula, one from the Materials Project in space group Immm, lies 21 meV per atom below the crystal. That structure has a formation energy of −0.323 eV per atom and 18.9 Å³ per atom, and is listed with 5 atoms in its primitive cell. On its own mesh of k-points, that structure's gap is zero in r²SCAN.", "The relaxed crystal is itself among the listed phases, one from OQMD."]}, "run_times": {"relaxation_and_ground_state": ["The learned potential PET-OMat, first guess at the structure, which DFT may not use (10 atoms): 9 s on 4 vCPUs (AMD EPYC).", "r²SCAN single point, 2 runs (10 atoms): 15 s (192 k-points, light settings) and 21 s (64 k-points, spin-polarised) on 4 vCPUs (AMD EPYC).", "r²SCAN single point, 15 runs (spin-polarised): from 8 s (10 atoms, 200 k-points, light settings) to 35 s (20 atoms, 270 k-points) on 16 vCPUs (AMD EPYC), summing to 4.9 min.", "r²SCAN relaxation, 2 runs (spin-polarised): 23 s (10 atoms, 200 k-points, 5 steps) and 37 s (20 atoms, 100 k-points, 6 steps) on 16 vCPUs (AMD EPYC).", "r²SCAN single point, 3 runs (spin-polarised, light settings): from 1.8 min (10 atoms, 192 k-points) to 2.6 min (40 atoms, 50 k-points) on 16 vCPUs (AMD EPYC), summing to 6.4 min.", "r²SCAN single point with band energies (20 atoms, 270 k-points, bands at 192 k-points, spin-polarised): 95 s on 16 vCPUs (AMD EPYC).", "Together these used 3.8 vCPU-hours."]}}